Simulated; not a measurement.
{"formula": "SrHI3O9", "space_group": "P2_1/c", "property": "relaxed structure and ground state", "method": {"name": "r²SCAN+D3", "program": "dft", "in_general": "The crystal is relaxed with density functional theory in a plane-wave PAW code, using r²SCAN+D3, with spin. That is r²SCAN, a meta-GGA functional, with the D3(BJ) correction for dispersion forces. DFT starts from a learned potential's guess (PET-MAD or PET-OMat) where that lies near the starting structure, and from the starting structure too where the guess goes far. A few collinear magnetic orders are tried wherever a moment survives, and the relaxation keeps the starting symmetry unless such an order lowers it. All this is at 0 K, for perfectly ordered crystals, without zero-point energy, spin–orbit coupling or a Hubbard U. D3 adds an attraction between pairs of atoms, whose strength goes by their elements and their numbers of neighbours. It is used with Becke–Johnson damping and without its three-body term. D4 has one, but its pair terms differ too, since they depend on charges and have other fitted numbers. In the binding between layers, chains or molecules, that difference outweighed the triples in about half of 38 crystals that we compared. For some elements the pairs' strength can change abruptly with the number of neighbours, which put steps of up to 75 meV per atom in the energies of their measured crystals as we scaled the cells. Such steps turned up with Cr, Mn, Fe, Co, Ni, Ge, Mo, Tc, Ru, Pd, In, Sn, W, Re, Tl and Pb, though seldom with some of them."}, "structure": {"cell": {"a": 7.045, "b": 15.909, "c": 7.321, "beta": 93.51}, "sites": [["Sr", "4e", 0.2426, 0.0425, 0.3796], ["H", "4e", 0.0506, 0.63, 0.8094], ["I", "4e", 0.1521, 0.2301, 0.0334], ["I", "4e", 0.2665, 0.5267, 0.3797], ["I", "4e", 0.3802, 0.6869, 0.859], ["O", "4e", 0.113, 0.5162, 0.174], ["O", "4e", 0.142, 0.1846, 0.2632], ["O", "4e", 0.1561, 0.1624, 0.6191], ["O", "4e", 0.1754, 0.0551, 0.0207], ["O", "4e", 0.175, 0.612, 0.7627], ["O", "4e", 0.218, 0.7432, 0.4639], ["O", "4e", 0.4117, 0.2198, 0.0155], ["O", "4e", 0.4425, 0.6154, 0.0434], ["O", "4e", 0.4773, 0.0249, 0.8015]], "relaxed_in": "r²SCAN+D3", "starting_structure": "a calculated one from the Open Quantum Materials Database", "before_relaxation": {"space_group": "P2_1/c", "cell": {"a": 6.987, "b": 15.782, "c": 7.273, "beta": 93.35}, "sites": [["Sr", "4e", 0.2431, 0.0421, 0.3818], ["H", "4e", 0.044, 0.6308, 0.8079], ["I", "4e", 0.1469, 0.2299, 0.0326], ["I", "4e", 0.2676, 0.5269, 0.3857], ["I", "4e", 0.3812, 0.6879, 0.8569], ["O", "4e", 0.1152, 0.5178, 0.1747], ["O", "4e", 0.1366, 0.1853, 0.27], ["O", "4e", 0.1562, 0.1611, 0.6247], ["O", "4e", 0.1704, 0.0576, 0.0233], ["O", "4e", 0.1725, 0.6124, 0.7589], ["O", "4e", 0.215, 0.7399, 0.4627], ["O", "4e", 0.4126, 0.218, 0.0163], ["O", "4e", 0.4408, 0.6156, 0.046], ["O", "4e", 0.4823, 0.0265, 0.8063]]}}, "values": {"volume_Å3_per_atom": 14.63, "density_g_per_cm3": 4.97, "formation_energy_eV_per_atom": -0.95, "band_gap_eV": 3.67, "least_direct_gap_eV": 3.67, "magnetic_order": "none"}, "notes_on_the_results": {"notes": ["Relaxed SrHI₃O₉: space group P2_1/c, 56 atoms in the primitive cell, 14.63 Å³ per atom, 4.97 g/cm³", "Neighbours: Sr has 9 O (8 at 2.50 to 2.69 and 1 at 3.09 Å) [1 more O at 3.42 Å]. H has 1 O at 1.00 Å, and faces 1 O at 1.66 Å (O–H···O 178°). I1 and I3 have 4 O (3 at 1.80 to 1.97 and 1 at 2.24 to 2.40 Å). I2 has 3 O (1 at 1.80, 1 at 1.81 and 1 at 1.82 Å) [IO₃ trigonal pyramid]. O1 has 1 I at 1.81 Å and 2 Sr at 2.55 and 2.57 Å. O2 has 2 I at 1.84 and 2.40 Å and 1 Sr at 2.50 Å. O3 has 1 H at 1.66 Å on another atom, 1 I at 1.82 Å and 1 Sr at 2.69 Å. O4 and O9 have 1 I at 1.80 to 1.82 Å and 1 Sr at 2.65 to 2.67 Å. O5 has 1 H at 1.00 Å, 1 I at 1.97 Å and 1 Sr at 2.64 Å. O6 has 1 I at 1.80 Å. O7 has 2 I at 1.85 and 2.24 Å (122° apart). O8 has 1 I at 1.80 Å and 2 Sr at 2.54 and 3.09 Å.", "Formation energy: −0.950 eV per atom, from fcc Sr (space group Fm-3m, ferromagnetic in r²SCAN+D3, unlike the real metal; the moments lower it by about 8 meV per atom), H₂ molecules, solid I₂ (space group Cmce) and O₂ molecules.", "Magnetism: no moments survive from a start with parallel spins.", "Band gap (r²SCAN+D3): 3.67 eV, direct, at the zone-boundary point k = (0.5, 0, 0). Here k is in the reciprocal axes of the conventional cell."]}, "run_times": {"this_calculation": ["The learned potential PET-MAD, first guess at the structure, which DFT may not use (56 atoms): 27 s on 4 vCPUs (AMD EPYC).", "r²SCAN+D3 single point, 2 runs (56 atoms): 41 s (48 k-points) and 44 s (12 k-points, spin-polarised) on 16 vCPUs (Intel Xeon).", "r²SCAN+D3 relaxation (56 atoms, 12 k-points, 9 steps): 54 s on 16 vCPUs (AMD EPYC).", "r²SCAN+D3 single point with band energies, 2 runs (56 atoms, 16 k-points): 23 s (bands at 15 k-points) and 63 s (bands at 47 k-points) on 16 vCPUs (AMD EPYC).", "s-dftd3, D3 dispersion energies at several volumes (56 atoms): 2 s on 4 vCPUs (AMD EPYC).", "Together these used 62 vCPU-minutes."]}}